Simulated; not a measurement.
{"material": "P6₃mc MoN(10-10) on P4/mbm V₃B₂(100)", "family": "joints between two conductors", "design": {"substrate": "V3B2", "film": "MoN", "fit": 1}, "method": "One abrupt interface between two stoichiometric slabs in vacuum, at 0 K, with the film strained to the substrate. Indices are on the axes of each space group's standard setting. Each crystal was relaxed beforehand in r²SCAN+rVV10 in VASP. The learned potential PET-MAD ranked its faces and endings, and with D3 chose the arrangement, and but for magnetic metals and some other magnets set the film's thinning and inner displacements and each slab's far face, which DFT holds as they are. r²SCAN+rVV10 in our DFT code (PAW, 480 eV, dipole correction) relaxed up to 6 Å on each side of the interface, and the same atoms of each slab alone, for up to three pairs of endings. The values are those of the pair with the highest work of separation less the cost of its two cuts, which is the potential's less what the bare slabs gain in DFT.", "check_against_measurements": {"summary": "The works were compared with published values for 30 pairs. The 6 pairs of solid elements, whose values rest on estimated surface energies, were 0.27 J/m² off (root mean square), but the 24 of a metal on a carbide, nitride or boride, mostly measured as liquid drops and then raised by 28% (the median by which the solid metals' calculated surface energies exceed their liquids' measured surface tensions), were 1.3 J/m² too high on average, and their differences hardly beat predicting none (1.15 against 1.26 J/m²). The work functions of 41 faces, nearly all of elements, were 0.31 eV off, and 0.11 eV too low on average. Works between other compounds, and the distance, are unchecked. About a fifth of the library was added after this comparison: most of its magnets, ordered alloys and semimetals, every crystal of over 24 atoms, and those with Pr, Nd or a noble gas.", "properties": {"work of separation": {"bar": "missed, with an error in a change of 1.18 J/m², against a bar of 0.45 and 1.44 for predicting no change", "least_change_taken_as_resolved": "1.45 J/m²"}, "contact potential": {"bar": "missed, with an error in a change of 0.41 eV, against a bar of 0.30 and 0.82 for predicting no change", "least_change_taken_as_resolved": "0.45 eV"}}}, "warnings": ["Nothing tests how far the two crystals would react in time, or whether this interface could be grown. Other faces, endings or oxygen contents can give very different values."], "substrate": {"formula": "V3B2", "space_group": "P4/mbm", "lattice_lengths_A": [5.698, 5.698, 3.003], "face": "(100)", "cells_in_the_ending": 1, "outer_planes_before_relaxing": "V, B at 0.6 Å, V at 1.0 Å, V at 1.8 Å", "on_the_relaxed_bare_face": "each element's outermost atom lies at a depth of 0.0 Å for V and 0.7 Å for B", "bare_work_function_eV": 3.61}, "film": {"formula": "MoN", "space_group": "P6_3mc", "lattice_lengths_A": [5.733, 5.733, 5.637], "face": "(10-10)", "cells_in_the_ending": 1, "outer_planes_before_relaxing": "N₂, Mo₄ at 0.8 Å, N₂ at 1.7 Å, N₂ at 2.5 Å", "on_the_relaxed_bare_face": "each element's outermost atom lies at a depth of 0.0 Å for N and 0.7 Å for Mo", "note": "The lattice lengths are the unstrained crystal's, and the bare levels the strained film's.", "bare_work_function_eV": 4.27}, "fit": "1 cell of MoN(10-10) on 2 of V₃B₂(100), with [0001] along [010], in 34.2 Å² and 88 atoms; the film is strained by +4.7% and +1.1% in the plane and −2.0% along its normal", "values": {"work_of_separation_J_per_m2": 5.62, "shortest_distance_across_A": 1.55, "contact_potential_eV": 0.66}, "standard_errors": {"work_of_separation_J_per_m2": 0.01, "contact_potential_eV": 0.3, "shortest_distance_across_A": 0.28}, "definitions": {"work_of_separation_J_per_m2": "The energy to part the interface into two relaxed slabs, with the film still strained.", "shortest_distance_across_A": "The shortest distance between an atom of the substrate and one of the film.", "contact_potential_eV": "The film's work function less the substrate's, on the bare faces that join.", "standard_errors": "Rough allowances for tied endings, a field in a slab, charge in r²SCAN's bands or a semimetal's gap on the k-mesh. They aren't statistical, and leave out the method's own error."}, "search": ["the learned potential PET-MAD, with D3's dispersion, relaxed 96 placings of 6 pairs of endings, and has a work of separation of 6.12 J/m² for this one", "V₃B₂ ends, before relaxing and in one cell of its face, in V, B at 0.6 Å, V at 1.0 Å, V at 1.8 Å", "MoN ends, before relaxing and in one cell of its face, in N₂, Mo₄ at 0.8 Å, N₂ at 1.7 Å, N₂ at 2.5 Å"], "other_endings": ["in the same DFT with V₃B₂ ending in V, B at 0.4 Å, V at 1.0 Å, B at 1.6 Å and MoN ending in another arrangement of the same planes, which ranks 0.10 J/m² behind: contact potential +0.13 eV and work of separation 5.60 J/m², with a bare work function of 4.21 eV for V₃B₂, a bare work function of 4.34 eV for MoN and N–V nearest across (its joined cell's furthest atom, of N, moved 0.30 Å)", "in the same DFT with V₃B₂ ending in V, B at 0.4 Å, V at 1.0 Å, B at 1.6 Å, which ranks 0.15 J/m² behind: contact potential +0.07 eV and work of separation 5.59 J/m², with a bare work function of 4.21 eV for V₃B₂ and N–V nearest across (its joined cell's furthest atom, of N, moved 0.40 Å)", "another pair of endings ties with the first, in this ranking or in the potential's alone, so its values could have come first"], "bonding": "shortest distance across 1.55 Å (N–B, the film's atom first); contacts within 1.17 times their covalent radii and 0.7 Å of both atoms' shortest: N–B 5.8 per nm² at 1.55–1.63 Å, N–V 17.5 per nm² at 2.20–2.31 Å, Mo–V 29.2 per nm² at 2.47–2.79 Å", "structure": {"cell_A": [[0.0, 5.698, 0.0], [-6.005, 0.0, 0.0], [0.0, 0.0, 38.4]], "symbols": "B V V B V B V V B V B V V B V B V V B V B V V B V B V V B V B V V B V B V V B V N N Mo Mo Mo Mo N N N N Mo Mo Mo Mo N N N N Mo Mo Mo Mo N N N N Mo Mo Mo Mo N N N N Mo Mo Mo Mo N N N N Mo Mo Mo Mo N N", "substrate_atoms": 40, "positions_from_the_learned_potential_A": [[-3.0, 2.27, 6.87], [-1.5, 3.75, 7.1], [-1.5, 0.98, 7.79], [-3.0, 5.02, 8.22], [-3.0, 2.85, 8.91], [-3.0, 0.64, 9.44], [-1.5, 4.7, 9.89], [-1.5, 1.83, 10.69], [-3.0, 3.49, 11.08], [-3.0, 0.0, 11.7], [-3.0, 2.22, 12.34], [-1.5, 3.87, 12.72], [-1.5, 1.02, 13.52], [-3.0, 5.07, 13.9], [-3.0, 2.86, 14.54], [-3.0, 0.65, 15.14], [-1.5, 4.69, 15.56], [-1.5, 1.86, 16.29], [-3.0, 3.49, 16.78], [-3.0, 0.02, 17.34], [-0.0, 2.27, 6.87], [-4.5, 3.75, 7.1], [-4.51, 0.98, 7.79], [-6.0, 5.02, 8.22], [-6.0, 2.85, 8.91], [-0.0, 0.64, 9.44], [-4.5, 4.7, 9.89], [-4.5, 1.83, 10.69], [-6.0, 3.49, 11.08], [-6.0, 0.0, 11.7], [-0.0, 2.22, 12.34], [-4.5, 3.87, 12.72], [-4.5, 1.02, 13.52], [-0.0, 5.07, 13.9], [-6.0, 2.86, 14.54], [-0.0, 0.65, 15.15], [-4.5, 4.69, 15.57], [-4.51, 1.86, 16.31], [-0.01, 3.49, 16.77], [-0.0, 0.01, 17.33], [-4.44, 5.47, 31.53], [-1.43, 5.37, 31.53], [-5.85, 4.15, 30.88], [-3.02, 4.06, 30.75], [-2.84, 0.99, 30.87], [-0.01, 1.08, 30.75], [-4.46, 2.54, 30.36], [-1.46, 2.6, 30.35], [-2.97, 5.52, 29.25], [-5.97, 5.31, 29.25], [-1.34, 1.19, 28.54], [-4.6, 1.16, 28.5], [-4.34, 3.95, 28.54], [-1.6, 3.98, 28.5], [-2.96, 2.45, 27.74], [-5.97, 2.69, 27.74], [-1.47, 5.46, 26.87], [-4.47, 5.37, 26.86], [-2.89, 3.98, 26.2], [-0.04, 4.01, 25.96], [-5.92, 1.16, 26.19], [-3.02, 1.13, 25.95], [-1.47, 2.54, 25.29], [-4.46, 2.62, 25.3], [-5.97, 5.56, 24.43], [-2.96, 5.29, 24.42], [-4.28, 1.16, 23.65], [-1.62, 1.14, 23.62], [-1.28, 3.98, 23.65], [-4.62, 4.01, 23.63], [-5.95, 2.45, 22.87], [-2.95, 2.68, 22.86], [-4.5, 5.51, 21.99], [-1.5, 5.35, 21.99], [-5.88, 3.98, 21.3], [-3.16, 4.02, 21.17], [-2.88, 1.18, 21.29], [-0.08, 1.11, 21.19], [-4.5, 2.57, 20.46], [-1.49, 2.73, 20.44], [-2.98, 5.38, 19.52], [-0.01, 5.27, 19.49], [-1.46, 1.14, 18.99], [-4.54, 1.11, 18.97], [-4.44, 3.93, 18.58], [-1.54, 3.93, 18.54], [-3.0, 2.28, 17.85], [-6.0, 2.34, 17.85]], "relaxed_positions_A": [[-3.0, 2.27, 6.87], [-1.5, 3.75, 7.1], [-1.5, 0.98, 7.79], [-3.0, 5.02, 8.22], [-3.0, 2.85, 8.91], [-3.0, 0.64, 9.44], [-1.5, 4.7, 9.89], [-1.5, 1.83, 10.69], [-3.0, 3.49, 11.08], [-3.0, 0.0, 11.7], [-3.0, 2.22, 12.34], [-1.5, 3.86, 12.72], [-1.5, 1.01, 13.53], [-3.0, 5.06, 13.91], [-3.0, 2.84, 14.55], [-3.0, 0.63, 15.17], [-1.5, 4.68, 15.56], [-1.5, 1.83, 16.32], [-3.0, 3.48, 16.78], [-3.0, 0.01, 17.36], [-0.0, 2.27, 6.87], [-4.5, 3.75, 7.1], [-4.51, 0.98, 7.79], [-6.0, 5.02, 8.22], [-6.0, 2.85, 8.91], [-0.0, 0.64, 9.44], [-4.5, 4.7, 9.89], [-4.5, 1.83, 10.69], [-6.0, 3.49, 11.08], [-6.0, 0.0, 11.7], [0.0, 2.22, 12.34], [-4.5, 3.86, 12.72], [-4.5, 1.01, 13.53], [0.0, 5.06, 13.91], [-6.0, 2.84, 14.55], [0.0, 0.63, 15.17], [-4.5, 4.68, 15.58], [-4.51, 1.83, 16.33], [-0.0, 3.49, 16.79], [-0.0, -0.03, 17.36], [-4.45, 5.45, 31.57], [-1.45, 5.35, 31.57], [-5.87, 4.13, 30.92], [-3.03, 4.04, 30.79], [-2.86, 0.98, 30.91], [-0.03, 1.07, 30.79], [-4.48, 2.52, 30.4], [-1.48, 2.59, 30.4], [-2.99, 5.5, 29.29], [-5.99, 5.3, 29.29], [-1.36, 1.17, 28.58], [-4.62, 1.14, 28.54], [-4.36, 3.93, 28.58], [-1.61, 3.96, 28.55], [-2.98, 2.43, 27.78], [-5.99, 2.68, 27.78], [-1.48, 5.45, 26.91], [-4.49, 5.36, 26.9], [-2.91, 3.96, 26.24], [-0.06, 3.99, 26.0], [-5.94, 1.15, 26.24], [-3.04, 1.11, 25.99], [-1.48, 2.52, 25.33], [-4.48, 2.6, 25.34], [-5.99, 5.54, 24.47], [-2.97, 5.27, 24.46], [-4.3, 1.14, 23.69], [-1.64, 1.12, 23.67], [-1.3, 3.96, 23.69], [-4.63, 4.0, 23.68], [-5.97, 2.44, 22.91], [-2.97, 2.64, 22.88], [-4.5, 5.49, 22.04], [-1.49, 5.35, 22.03], [-5.9, 3.97, 21.35], [-3.17, 3.98, 21.21], [-2.88, 1.13, 21.3], [-0.1, 1.12, 21.25], [-4.51, 2.58, 20.48], [-1.5, 2.7, 20.48], [-2.97, 5.37, 19.55], [0.0, 5.21, 19.53], [-1.44, 1.13, 19.01], [-4.56, 1.1, 19.01], [-4.43, 3.91, 18.61], [-1.56, 3.91, 18.58], [-3.0, 2.27, 17.87], [-5.99, 2.39, 17.89]], "largest_force_eV_per_A": 0.071}, "run_times": ["structure search with the learned potential PET-MAD and D3 (88 atoms): 359 s on 16 vCPUs (AMD EPYC).", "r²SCAN+rVV10 relaxation of a slab in our DFT code, 7 runs (40 to 88 atoms): 44 to 294 s each on 16 vCPUs (AMD EPYC, Intel Xeon).", "r²SCAN+rVV10 single point of a slab in our DFT code, 7 runs (40 to 88 atoms): 36 to 164 s each on 16 vCPUs (AMD EPYC, Intel Xeon)."]}